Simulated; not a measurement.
{"formula": "LaY3V4O16", "space_group": "C222", "property": "electronic permittivity and Born charges", "method": {"name": "HSE06 perturbation theory, with the ions held, on the structure from r²SCAN", "program": "dft", "known_error": "In our tests of HSE06 on 19 crystals without moments, the electronic permittivity was typically 2% from the measured one, and at worst 35% too low."}, "notes": ["The indices and the reflectance, at normal incidence, hold well below the gap and above the vibrations, and the polarisability is by Clausius and Mossotti's relation. A single permittivity is a mean over directions, and the single index and the reflectance follow from the mean electronic permittivity. The principal indices are listed lowest first, and the birefringence is their spread.", "Tensors have x along a and y in the plane of a and b, and a Born tensor is that of the atom at its site's listed position, with a row for each direction of the field. An element's sites are numbered in the structure's order.", "The structure's stability wasn't tested in HSE06.", "The remaining notes are on the crystal's structure and ground state.", "In our tests on thirteen oxides of pentavalent V, the gap in r²SCAN was from 13% narrower than the measured one to 30% wider, and more often wider."], "structure": {"cell": {"a": 6.353, "b": 10.169, "c": 10.232}, "sites": [["La", "2a", 0, 0, 0], ["Y", "2c", 0.5, 0, 0.5], ["Y", "4k", 0.25, 0.25, 0.2549], ["V", "2b", 0, 0.5, 0], ["V", "2d", 0, 0, 0.5], ["V", "4k", 0.25, 0.25, 0.7403], ["O", "8l", 0.0745, 0.1621, 0.831], ["O", "8l", 0.0768, 0.3428, 0.6518], ["O", "8l", 0.1656, 0.4064, 0.0931], ["O", "8l", 0.1719, 0.0914, 0.4089]], "relaxed_in": "r²SCAN", "starting_structure": "a guess, made by putting other elements into another crystal's structure, and relaxing or resizing it with learned potentials"}, "values": {"electronic_permittivity": 3.76, "refractive_index": 1.94, "principal_refractive_indices": [1.876, 1.878, 2.058], "birefringence": 0.182, "reflectance_below_the_gap": 0.102, "electronic_polarisability_Å3_per_formula_unit": 37.8, "electronic_permittivity_tensor": [[4.24, 0, 0], [0, 3.52, 0], [0, 0, 3.53]], "born_charges_e": [{"site": "La", "mean": 4.54, "tensor": [[5.12, 0, 0], [0, 4.16, 0], [0, 0, 4.36]]}, {"site": "Y1", "mean": 4.38, "tensor": [[4.76, 0, 0], [0, 4.26, 0], [0, 0, 4.12]]}, {"site": "Y2", "mean": 4.38, "tensor": [[4.93, 0.17, 0], [0.04, 4.1, 0], [0, 0, 4.12]]}, {"site": "V1", "mean": 3.84, "tensor": [[4.65, 0, 0], [0, 3.41, 0], [0, 0, 3.47]]}, {"site": "V2", "mean": 3.95, "tensor": [[4.8, 0, 0], [0, 3.56, 0], [0, 0, 3.51]]}, {"site": "V3", "mean": 4.03, "tensor": [[5.06, 0.01, 0], [0.01, 3.52, 0], [0, 0, 3.51]]}, {"site": "O1", "mean": -2.12, "tensor": [[-2.5, -0.87, 0.92], [-0.86, -1.9, 1.14], [0.87, 1.11, -1.98]]}, {"site": "O2", "mean": -2.11, "tensor": [[-2.44, 0.89, -0.84], [0.89, -1.97, 1.1], [-0.88, 1.12, -1.91]]}, {"site": "O3", "mean": -2.07, "tensor": [[-2.49, 0.79, -0.8], [0.78, -1.84, 1.08], [-0.8, 1.09, -1.89]]}, {"site": "O4", "mean": -2.08, "tensor": [[-2.4, -0.86, 0.86], [-0.88, -1.94, 1.1], [0.86, 1.09, -1.9]]}]}, "ground_state": {"method": "r²SCAN", "program": "dft", "energy_above_hull_meV_per_atom": 9, "magnetic_order": "none"}, "run_times": {"this_property": ["HSE06 single point (24 atoms, 8 k-points): 16 s on 16 vCPUs (AMD EPYC).", "HSE06 DFPT permittivity and Born charges with their ground state (24 atoms, 8 k-points, further k-points of its own for the field's response): 50 s on 16 vCPUs (AMD EPYC).", "Together these used 18 vCPU-minutes."]}}